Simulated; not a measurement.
{"formula": "Na2Ga2GeS6", "space_group": "Fdd2", "property": "relaxed structure and ground state", "method": {"name": "rVV10", "program": "VASP 6.6.1", "in_general": "The crystal is relaxed with density functional theory in VASP, a plane-wave PAW code, using rVV10, a nonlocal van der Waals functional, with spin. DFT starts from a learned potential's guess (PET-MAD or PET-OMat) where that lies near the starting structure, and from the starting structure too where the guess goes far. A few collinear magnetic orders are tried wherever a moment survives, and the relaxation keeps the starting symmetry unless such an order lowers it. All this is at 0 K, for perfectly ordered crystals, without zero-point energy, spin–orbit coupling or a Hubbard U. VASP gives the energies, forces and stresses, and our own optimiser moves the atoms and the cell, with the stress corrected for the finite cutoff."}, "structure": {"cell": {"a": 12.727, "b": 22.829, "c": 7.23}, "sites": [["Na", "16b", 0.0821, 0.204, 0], ["Ga", "16b", 0.1102, 0.1164, 0.5413], ["Ge", "8a", 0, 0, 0.2471], ["S", "16b", 0.0479, 0.4231, 0.5724], ["S", "16b", 0.0625, 0.3598, 0.0796], ["S", "16b", 0.1094, 0.2722, 0.6762]], "relaxed_in": "rVV10", "starting_structure": "a measured one from the Crystallography Open Database", "before_relaxation": {"space_group": "Fdd2", "cell": {"a": 12.405, "b": 22.73, "c": 7.274}, "sites": [["Na", "16b", 0.0814, 0.2052, 0], ["Ga", "16b", 0.1151, 0.1153, 0.5307], ["Ge", "8a", 0, 0, 0.259], ["S", "16b", 0.0478, 0.4241, 0.5792], ["S", "16b", 0.0608, 0.3635, 0.0667], ["S", "16b", 0.1069, 0.2725, 0.6837]]}}, "values": {"volume_Å3_per_atom": 23.87, "density_g_per_cm3": 2.85, "formation_energy_eV_per_atom": -0.843, "band_gap_eV": 2.27, "least_direct_gap_eV": 2.27, "magnetic_order": "none"}, "measured": ["Measured at an unlisted temperature: a = 12.405 Å, b = 22.730 Å and c = 7.274 Å (Yohannan and Vidyasagar, Journal of Solid State Chemistry, 2016; COD 1561497). The relaxed volume is 2.4% larger. In the measured cell, the relaxed fractional coordinates put every atom within 0.13 Å of its measured place."], "notes_on_the_results": {"notes": ["Relaxed Na₂Ga₂GeS₆: space group Fdd2, 22 atoms in the primitive cell, 23.87 Å³ per atom, 2.85 g/cm³", "Neighbours: Na has 5 S (4 at 2.80 to 2.87 and 1 at 3.38 Å) [1 more S at 3.61 Å]. Ga has 4 S at 2.28 to 2.36 Å [GaS₄ tetrahedron, angles 101 to 116°]. Ge has 4 S (2 at 2.25 and 2 at 2.27 Å) [GeS₄ tetrahedron]. S1 has 1 Ge at 2.25 Å, 1 Ga at 2.36 Å (Ge–S–Ga 101°) and 2 Na at 2.87 and 3.38 Å. S2 has 2 Ga at 2.28 and 2.31 Å (107° apart) and 1 Na at 2.82 Å. S3 has 1 Ge at 2.27 Å, 1 Ga at 2.34 Å (Ge–S–Ga 106°) and 2 Na at 2.80 and 2.83 Å. The shortest Ga–Ge distance is 3.55 Å, Ga–Ga 3.68 Å and Na–Ga 3.87 Å.", "Formation energy: −0.843 eV per atom, from bcc Na (space group Im-3m), α-Ga (space group Cmce), Ge (space group Fd-3m) and orthorhombic S₈ (space group Fddd).", "Magnetism: no moments survive from a start with parallel spins.", "Band gap (rVV10): 2.27 eV, direct, at Γ."]}, "run_times": {"this_calculation": ["VASP, rVV10 single point, 2 runs (22 atoms): 83 s (48 k-points) and 99 s (15 k-points, spin-polarised, light settings) on 32 vCPUs.", "The learned potential PET-OMat, finite-difference Hessian to precondition DFT's relaxation (22 atoms): 11 s on 4 vCPUs (Intel Xeon).", "VASP, rVV10 relaxation (22 atoms, 15 k-points, 4 steps): 2.4 min on 32 vCPUs (Intel Xeon).", "VASP, rVV10 single point with band energies (22 atoms, 20 k-points, bands at 31 k-points): 2.0 min on 32 vCPUs (Intel Xeon).", "Together these used 4.0 vCPU-hours."]}}